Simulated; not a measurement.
{"formula": "Y2MgZn4Ga3", "space_group": "P-4m2", "property": "electric field gradients and quadrupole couplings", "method": {"name": "r²SCAN", "program": "dft", "known_error": "In our tests on 74 crystals, 83 quadrupole couplings of various elements lay typically 10% from the measured ones, and within 25% four times in five, though small ones can be far off."}, "notes": ["The gradients are for atoms at rest. Vzz is the tensor's principal value of largest size. A coupling is the size of eQVzz/h, for the isotope's tabulated quadrupole moment Q (Stone, IAEA, INDC(NDS)-0833, 2021). A site's number counts its element's sites in the structure's order.", "At Y, Mg, Zn1, Zn2 and Zn3, a coarser mesh of k-points may change the gradient by up to a quarter, or by 0.04 × 10²¹ V/m² where it is small."], "caution": "Some of these results are doubtful; see the notes after them.", "values": {"sites": {"Y": {"Vzz_1e21_V_per_m2": 4.66, "asymmetry": 0.67}, "Mg": {"Vzz_1e21_V_per_m2": -0.9, "asymmetry": 0.0, "isotope": "25Mg", "quadrupole_coupling_size_MHz": 4.35, "highest_NQR_line_MHz": 1.3}, "Zn1": {"Vzz_1e21_V_per_m2": -2.5, "asymmetry": 0.0, "isotope": "67Zn", "quadrupole_coupling_size_MHz": 7.39, "highest_NQR_line_MHz": 2.22}, "Zn2": {"Vzz_1e21_V_per_m2": -2.79, "asymmetry": 0.0, "isotope": "67Zn", "quadrupole_coupling_size_MHz": 8.24, "highest_NQR_line_MHz": 2.47}, "Zn3": {"Vzz_1e21_V_per_m2": -1.11, "asymmetry": 0.11, "isotope": "67Zn", "quadrupole_coupling_size_MHz": 3.27, "highest_NQR_line_MHz": 0.978}, "Ga1": {"Vzz_1e21_V_per_m2": -0.53, "asymmetry": 0.0, "Vzz_axis": "along c", "isotope": "69Ga", "quadrupole_coupling_size_MHz": 2.19, "highest_NQR_line_MHz": 1.09}, "Ga2": {"Vzz_1e21_V_per_m2": -0.39, "asymmetry": 0.19, "Vzz_axis": "at right angles to c", "isotope": "69Ga", "quadrupole_coupling_size_MHz": 1.61, "highest_NQR_line_MHz": 0.81}}}, "structure": {"cell": {"a": 4.115, "c": 10.928}, "sites": [["Y", "2g", 0, 0.5, 0.2614], ["Mg", "1a", 0, 0, 0], ["Zn", "1c", 0.5, 0.5, 0.5], ["Zn", "1d", 0, 0, 0.5], ["Zn", "2g", 0, 0.5, 0.8544], ["Ga", "1b", 0.5, 0.5, 0], ["Ga", "2g", 0, 0.5, 0.6358]], "relaxed_in": "r²SCAN", "starting_structure": "a calculated one from the Alexandria database"}, "ground_state": {"method": "r²SCAN", "program": "dft", "energy_above_hull_meV_per_atom": 37, "magnetic_order": "none"}, "notes_on_the_results": {"notes": ["At Ga2, a coarser mesh of k-points changes the gradient by 14%.", "By Löwdin's projections, Ga1's p orbital along the axis of Vzz holds 1.10 electrons, and the two across it 1.13 each on average; Ga2's p orbital along the axis of Vzz holds 1.10 electrons, and the two across it 1.09 each on average. These counts move charge from anions to cations, so they compare only between sites with like neighbours, and to about 0.03 electron. In our tests an imbalance of under 0.2 electron followed the gradient poorly."]}, "run_times": {"this_property": ["r²SCAN single point with electric field gradients (10 atoms, 2,250 k-points): 23 s on 16 vCPUs (AMD EPYC).", "r²SCAN single point with electric field gradients (10 atoms, 968 k-points): 46 s on 4 vCPUs (AMD EPYC).", "r²SCAN single point (10 atoms, 486 k-points): 40 s on 4 vCPUs (AMD EPYC).", "Together these used 12 vCPU-minutes."]}}